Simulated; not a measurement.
{"formula": "MgCu5Ga7", "space_group": "Imm2", "property": "optical response and colour of a metal", "method": {"name": "r²SCAN", "program": "dft", "known_error": "In our tests on 21 metals, its reflectance near 633 nm missed the measured one by 4 percentage points in the median, but by 19 to 28 in copper, TiN and AuAl₂, and in an earlier test by 38 in VN."}, "notes": ["The spectrum is that of independent particles, without local fields or spin–orbit coupling. The free electrons' damping isn't calculated, but taken as 0.1 eV. The transitions between bands are smeared by 0.1 eV, and their lifetimes, which would smooth peaks and dips, are left out.", "A reflectance is a flat surface's at normal incidence, and the colour is that of its mirror reflection in daylight. They and ε are means over polarisations. The film is free-standing and has that mean ε, and the sunlight is AM1.5G. The sphere is far smaller than the wavelength, and a value for a range is a mean over photon energy.", "r²SCAN puts the filled d bands of Cu too high, so any transitions from them begin too low, in a true metal by some tenths of an eV.", "The lowest plasmon is taken as the first energy at which ε₁ rises through zero with an ε₂ under 2, or under 5 if that zero is sharp. The strongest peak of energy loss can lie far higher. Over 8 eV ε₁ often grazes zero, so the plasmon can be many eV wide, and another zero could have counted. Its energy hasn't been tested against measurement."], "values": {"unscreened_plasma_energy_of_free_electrons_eV": 5.52, "least_unscreened_plasma_energy_over_polarisations_eV": 4.84, "polarisation_of_plasmon_and_onset": "along c", "lowest_plasmon_eV": 14.8, "interband_onset_eV": null, "reflectance_percent": {"450 nm": 74, "550 nm": 76, "633 nm": 77, "650 nm": 77}, "permittivity_at_633_nm": {"ε1": -25, "ε2": 32}, "interband_ε2": {"0.5 eV": 146, "0.75 eV": 103, "1 eV": 82, "1.25 eV": 62, "1.5 eV": 53, "2 eV": 30, "3 eV": 13, "5 eV": 5.7}, "plasmonic_quality_−ε1/ε2_at_633_nm": 0.8, "colour_CIELAB": {"L*": 90, "a*": 0, "b*": 1, "C*": 1}, "sunlight_absorbed_by_an_opaque_piece_percent": 23, "daylight_through_a_10_nm_film_percent": 12, "width_of_hyperbolic_range_eV": 0.0, "absorption_of_a_small_sphere_in_water_um2_per_um3": {"400 to 700 nm": 8.5, "700 to 1350 nm": 2.1}, "mean_interband_ε2_from_800_to_2500_nm": 84}, "structure": {"cell": {"a": 5.102, "b": 8.752, "c": 8.469}, "sites": [["Mg", "2a", 0, 0, 0], ["Cu", "2b", 0, 0.5, 0.2833], ["Cu", "8e", 0.2476, 0.2517, 0.7731], ["Ga", "2a", 0, 0, 0.3686], ["Ga", "2a", 0, 0, 0.6691], ["Ga", "2b", 0, 0.5, 0.7625], ["Ga", "4d", 0, 0.314, 0.5162], ["Ga", "4d", 0, 0.336, 0.0321]], "relaxed_in": "r²SCAN", "starting_structure": "a calculated one from the Alexandria database"}, "ground_state": {"method": "r²SCAN", "program": "dft", "energy_above_hull_meV_per_atom": 62, "magnetic_order": "none"}, "notes_on_the_results": {"notes": ["The free electrons' plasma energy is 5.52 eV (5.8 along a, 4.8 along b and 5.9 along c). The plasmon is given for light polarised along c, where the crystal conducts best. With the transitions between bands, the lowest plasmon lies at 14.80 eV, where that polarisation's ε₁ rises through zero and ε₂, with the free electrons' part, is 0.47.", "For light polarised along c, the ε₂ of the transitions between bands is already over 1 at 0.3 eV, the lowest energy that is looked at, so no onset is given. A clear window, in which it stays under 1 just above the plasmon, is looked for only where the plasmon lies under 5 eV.", "At 633 nm, depending on the polarisation, it reflects 78% along a, 78% along b and 74% along c, a contrast of 5 points by the unrounded values.", "The absorption of a small sphere of it in water has no strong, clear peak between 0.5 and 5 eV, but rises to 83 μm² per μm³ by 5 eV. The sphere's plasmon needs ε₁ near −3.5 and a small ε₂."]}, "run_times": {"this_property": ["r²SCAN single point with independent-particle optics (13 atoms, 320 k-points, 80-point k-mesh for the optics, 159 bands, k·p interpolation between the k-points): 3.0 min on 4 vCPUs (Intel Xeon)."]}}